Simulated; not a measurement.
{"formula": "PbNi2F9", "space_group": "C2", "property": "orbital make-up of the electronic states", "method": {"name": "r²SCAN+U (U = 2.4 eV on Ni), with Löwdin's projections of the states", "program": "our DFT code", "known_error": "In our tests on eleven compounds of Cr to Ni, VASP's U, which acts on other orbitals than our DFT code's, gave the d states 1 to 9 points more of the valence edge, in one made the lowest empty state another band's, and moved the d states' centre up by up to 0.4 eV and the anion's p down by up to 0.6 in the five where those were compared, while another choice of orbitals often changes a share by 10 to 60% of itself."}, "notes": ["Our DFT code projects the states on free atoms' orbitals, made orthogonal by Löwdin's method, and our own script averages over energy, so counts and shares are approximate.", "A shell's centre is the mean energy of the middle 80% of its filled states, over all its element's atoms, and its marks are the means around their 10% and 90% points. Its count includes its share of the bonds, so a formally empty shell has one too.", "What a shell has below the lowest energy that is counted, as in the 2s bands of N, O and F, is left out, so its count can be short.", "Energies are from the valence-band top, and states are counted down to −12 eV, or −17 for Pb 6s. A shell may have gaps between its marks, so its centre is a mean and needn't be a level. Weight in a distant band can pull a mark far out, and the centre too.", "The U lowers the filled states of the shell that it acts on and raises the empty ones, so these figures depend on its size.", "The shares of the highest filled and the lowest empty state are means over any states that are degenerate with them. Those within 0.3 eV can differ, since a flatter band nearby can outweigh that state.", "The rest of the states lies in shells that aren't named, such as most elements' outer s, or in no orbital, as between the atoms. Most metals' empty p shells aren't projected on, so their neighbours' counts and shares take in part of that weight.", "These states are calculated without spin–orbit coupling, which would split Pb 6p.", "The remaining notes are on the crystal's structure and ground state.", "In our tests on five chlorides and bromides, the gap in r²SCAN with a U was up to 1.5 eV too narrow. We have tested no fluoride, whose gap may be several eV too narrow.", "r²SCAN+U can choose the wrong magnetic order, or give one to a crystal that really has none.", "With a U, an order of the d orbitals can distort a crystal far more than it really does."], "caution": "The crystal's structure or ground state is in some doubt; see the notes after the results.", "values": {"filled_shells": {"Pb 6s": {"electrons_per_atom": 0.8, "centre_eV": -8.0, "lower_mark_eV": -8.2, "upper_mark_eV": -4.6}, "Pb 6p": {"electrons_per_atom": 0.6, "centre_eV": -4.72, "lower_mark_eV": -5.8, "upper_mark_eV": -2.6}, "Ni 3d": {"electrons_per_atom": 8.0, "centre_eV": -2.66, "lower_mark_eV": -5.4, "upper_mark_eV": -0.6}, "F 2p": {"electrons_per_atom": 5.6, "centre_eV": -3.18, "lower_mark_eV": -5.4, "upper_mark_eV": -1.3}}, "shares_within_0.3_eV_of_the_valence_band_top_percent": {"Ni 3d": 50, "F 2p": 48, "the rest": 1}, "shares_within_0.3_eV_of_the_conduction_band_bottom_percent": {"F 2p": 47, "Ni 3d": 47, "Pb 6s": 3, "the rest": 3}, "shares_of_the_highest_filled_state_percent": {"F 2p": 56, "Ni 3d": 41, "Pb 6s": 1, "the rest": 2}, "shares_of_the_lowest_empty_state_percent": {"Ni 3d": 47, "F 2p": 46, "Pb 6s": 3, "the rest": 3}}, "structure": {"cell": {"a": 16.638, "b": 4.887, "c": 8.644, "beta": 120.85}, "sites": [["Pb", "4c", 0.2479, 0, 0.2463], ["Ni", "4c", 0.0717, 0.0066, 0.7388], ["Ni", "4c", 0.0738, 0.5092, 0.2403], ["F", "2a", 0, 0.6469, 0], ["F", "2b", 0, 0.1436, 0.5], ["F", "4c", 0.0038, 0.6773, 0.3196], ["F", "4c", 0.0047, 0.202, 0.1864], ["F", "4c", 0.1522, 0.8166, 0.3107], ["F", "4c", 0.1542, 0.8634, 0.9886], ["F", "4c", 0.1552, 0.3381, 0.1749], ["F", "4c", 0.1615, 0.3203, 0.8232], ["F", "4c", 0.1627, 0.8337, 0.6806], ["F", "4c", 0.1662, 0.3597, 0.4935]], "relaxed_in": "r²SCAN+U (U = 2.4 eV on Ni)", "starting_structure": "a calculated one, made by putting other elements into a structure from the Materials Project or the Crystallography Open Database and relaxing it with the learned potential PET-OMat"}, "ground_state": {"method": "r²SCAN+U", "program": "our DFT code", "energy_above_hull_meV_per_atom": 59, "magnetic_order": "antiferromagnetic"}, "notes_on_the_results": {"notes": ["The remaining notes are on the crystal's structure and ground state.", "The crystal's relaxation began in space group P321 with 12 atoms in the primitive cell, and didn't keep that symmetry.", "Against the structure on which the magnetic orders were first compared, the lowest one's relaxation strains the crystal by up to 1.5% and shifts atoms by up to 0.12 Å.", "The electrons with a U may settle in several states, and this is the lowest that a search found in this cell.", "The ground state's band edges weren't searched for again with spin–orbit coupling, so its gap with that may be too wide."]}, "run_times": {"this_property": ["Our DFT code, r²SCAN+U single point with density of states (48 atoms, 7×7×7 k-mesh, 12×12×12 k-mesh for the density of states, spin-polarised): 53 min on 32 vCPUs (Intel Xeon)."]}}